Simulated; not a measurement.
{"formula": "C8H12O4", "space_group": "P-1", "property": "relaxed structure and formation energy", "method": {"name": "r²SCAN+rVV10", "program": "dft", "known_error": "On molecular and organic crystals with hydrogen in our tests, none with a Hubbard U, it put 14 formation energies 0.1 eV per atom below their measured enthalpies, and made volumes 5% too small, on average. Its competing phases and elements may have used any of our builds. Put on one zero, their energies agreed within 0.13 meV per atom in nine of ten, but about one magnetic run in fifty ended in another state."}, "notes": ["The hull is built from a list of measured and predicted phases of these elements, in the same method. Most of those were relaxed by a learned potential and then loosely by DFT, which in a few left the potential's cell as it was.", "The formation energy leaves out zero-point energy, which matters with so much hydrogen.", "The cohesive energy is relative to free atoms, and not to free molecules.", "An organic compound can lie far above the hull and still keep, since its bonds change only over high barriers.", "The groups are judged by their atoms' distances, and leave out bonds to metals.", "A label such as C1 counts that element's sites, in the structure's order.", "The formation energy is relative to graphite, H₂ molecules and O₂ molecules.", "In a crystal of molecules, the gap in r²SCAN+rVV10 was typically 35 to 45% narrower than by G₀W₀ in our tests."], "values": {"formation_energy_eV_per_atom": -0.431, "energy_above_hull_meV_per_atom": 156, "cohesive_energy_eV_per_atom": 4.64, "band_gap_eV": 4.87, "gap_is_direct": true, "least_direct_gap_eV": 4.87, "density_g_per_cm3": 1.47, "volume_Å3_per_atom": 8.11, "magnetic_order": "none", "covalent_groups_of_non_metals_per_formula_unit": {"C8H12O4": 1}, "dimensions_of_bonding": 0, "is_polar": false, "nearest_neighbours_Å": {"H–O": 0.98, "C–H": 1.08, "C–O": 1.22}, "neighbours": {"C1 and C6": "2 H at 1.09 Å (107 to 108° apart) and 2 C at 1.51 to 1.54 Å (C–C–C 104 to 105°)", "C2": "2 O at 1.22 and 1.33 Å (121° apart) and 1 C at 1.51 Å", "C3 and C4": "1 H at 1.08 to 1.10 Å, 1 O at 1.41 to 1.45 Å and 2 C at 1.54 to 1.55 Å", "C5": "1 H at 1.09 Å and 3 C (1 at 1.53, 1 at 1.54 and 1 at 1.55 Å)", "C7": "1 O at 1.44 Å and 3 C (1 at 1.51, 1 at 1.53 and 1 at 1.54 Å)", "C8": "3 H at 1.09 Å and 1 C at 1.51 Å", "H1, H2, H4, H5, H6, H7, H9, H10, H11 and H12": "1 C at 1.08 to 1.10 Å", "H3": "1 O at 0.98 Å, facing 1 O at 1.76 Å (O–H···O 175°)", "H8": "1 O at 0.98 Å, facing 1 O at 1.73 Å (O–H···O 179°)", "O1": "2 C at 1.33 and 1.45 Å (112° apart)", "O2 and O4": "1 H at 0.98 Å and 1 C at 1.41 to 1.44 Å", "O3": "1 C at 1.22 Å"}, "lowest_mixture_of_other_formulas": [{"formula": "H2O", "space_group": "R-3", "share_of_atoms": 0.5, "formation_energy_eV_per_atom": -1.067, "structure_is_from": "the Materials Project"}, {"formula": "C", "share_of_atoms": 0.292}, {"formula": "CH4", "space_group": "I-43m", "share_of_atoms": 0.208, "formation_energy_eV_per_atom": -0.258, "structure_is_from": "the Materials Project"}], "energy_above_that_mixture_meV_per_atom": 156}, "measured": ["Measured at 296 K: a = 5.976 Å, b = 7.160 Å, c = 10.307 Å, α = 83.43°, β = 79.01° and γ = 75.23° (Acta Chemica Scandinavica, 1991; COD 1559489). The relaxed volume is 6.8% smaller. In the measured cell, the relaxed fractional coordinates put every atom but H within 0.22 Å of its measured place, and every H within 0.53 Å. A measured place of H is often rough, above all where it was found with X-rays, which hardly see H and put it too near the atom that it is bonded to. One C atom's nearest C in the measured crystal lies at 1.47 Å, and in the relaxed one those two lie 1.51 Å apart. Either the calculation or the measurement may be at fault, since published coordinates are often much less sure than the cell.", "Measured: volume 8.70 Å³/atom (296 K, diffraction)."], "structure": {"cell": {"a": 5.811, "b": 7.289, "c": 9.81, "alpha": 83.95, "beta": 77.49, "gamma": 73.97}, "sites": [["C", "2i", 0.0841, 0.3719, 0.2115], ["C", "2i", 0.1063, 0.6605, 0.8589], ["C", "2i", 0.1829, 0.8787, 0.2153], ["C", "2i", 0.1959, 0.0572, 0.1182], ["C", "2i", 0.29, 0.1882, 0.1955], ["C", "2i", 0.3475, 0.0727, 0.33], ["C", "2i", 0.387, 0.8654, 0.2957], ["C", "2i", 0.391, 0.722, 0.4188], ["H", "2i", -0.0001, 0.5934, 0.6801], ["H", "2i", 0.141, 0.4968, 0.1599], ["H", "2i", 0.1597, 0.1244, 0.7347], ["H", "2i", 0.1938, 0.1081, 0.4179], ["H", "2i", 0.2226, 0.7515, 0.1549], ["H", "2i", 0.2309, 0.768, 0.5011], ["H", "2i", 0.3069, 0.0205, 0.0158], ["H", "2i", 0.3541, 0.3159, 0.8281], ["H", "2i", 0.3951, 0.5822, 0.386], ["H", "2i", 0.4547, 0.2181, 0.1311], ["H", "2i", 0.5082, 0.0938, 0.3599], ["H", "2i", 0.4452, 0.2924, 0.5393], ["O", "2i", 0.0418, 0.8349, 0.9074], ["O", "2i", 0.0403, 0.0964, 0.6885], ["O", "2i", 0.2975, 0.5478, 0.876], ["O", "2i", 0.3847, 0.1828, 0.8031]], "relaxed_in": "r²SCAN+rVV10", "before_relaxation": {"source": "a measured one from the Crystallography Open Database", "space_group": "P-1", "cell": {"a": 5.976, "b": 7.16, "c": 10.307, "alpha": 83.43, "beta": 79.01, "gamma": 75.23}, "sites": [["C", "2i", 0.0511, 0.3784, 0.2236], ["C", "2i", 0.1104, 0.6489, 0.8605], ["C", "2i", 0.177, 0.8951, 0.2059], ["C", "2i", 0.1914, 0.0789, 0.119], ["C", "2i", 0.2659, 0.2111, 0.203], ["C", "2i", 0.3335, 0.0847, 0.3254], ["C", "2i", 0.3674, 0.8786, 0.2891], ["C", "2i", 0.3695, 0.7276, 0.4038], ["H", "2i", 0.029, 0.627, 0.685], ["H", "2i", 0.069, 0.506, 0.199], ["H", "2i", 0.138, 0.104, 0.753], ["H", "2i", 0.193, 0.106, 0.405], ["H", "2i", 0.215, 0.776, 0.15], ["H", "2i", 0.22, 0.764, 0.464], ["H", "2i", 0.301, 0.049, 0.037], ["H", "2i", 0.367, 0.301, 0.821], ["H", "2i", 0.388, 0.595, 0.376], ["H", "2i", 0.392, 0.254, 0.153], ["H", "2i", 0.478, 0.099, 0.352], ["H", "2i", 0.484, 0.283, 0.553], ["O", "2i", 0.0305, 0.8164, 0.9167], ["O", "2i", 0.0423, 0.0773, 0.704], ["O", "2i", 0.2915, 0.54, 0.8831], ["O", "2i", 0.4109, 0.1654, 0.801]]}}, "notes_on_the_results": {"notes": ["DFT reaches this structure both by itself and after a learned potential has taken the relaxation's first steps. No distortion of lower symmetry was looked for, except any that an order of spins or orbitals brings, so the crystal may be unstable against one.", "Its volume ends 7% smaller than in the measured structure from which it began. The calculation leaves out thermal and zero-point expansion.", "The strongest bonds, judged by their lengths, form separate C₈H₁₂O₄ groups, and the shortest contact between those is H–O at 1.73 Å. Between atoms other than H it is O–O at 2.71 Å.", "Another structure of this formula, in space group P2_1/c, made of separate C₄H₆O₂ molecules, lies 3 meV per atom above the crystal, which counts as a tie, and has nearly the same volume.", "No moments survive from a start with parallel spins.", "The band gap is direct, at the zone-boundary point k = (0.5, 0.5, 0). The valence bands are as high at a point near k = (0.43, 0.55, −0.25), to within 0.01 eV. Here k is in the reciprocal axes of the conventional cell."]}, "run_times": {"relaxation_and_ground_state": ["The learned potential PET-MAD, first guess at the structure, which DFT may not use (48 atoms): 25 s on 4 vCPUs (AMD EPYC).", "r²SCAN+rVV10 single point, 2 runs (48 atoms, 30 k-points, spin-polarised): 8 to 12 s each on 16 vCPUs.", "r²SCAN+rVV10 relaxation, 5 runs (48 atoms): from 10 s (18 k-points, 2 steps) to 37 s (112 k-points, 2 steps) on 16 vCPUs (Intel Xeon), summing to 1.9 min.", "r²SCAN+rVV10 single point with band energies, 3 runs (48 atoms, 24 k-points): from 10 s (bands at 39 k-points) to 17 s (bands at 115 k-points) on 16 vCPUs (Intel Xeon), summing to 37 s.", "Together these used 48 vCPU-minutes."]}}